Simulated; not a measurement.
{"formula": "Tl2BaNp3O12", "space_group": "C2/m", "property": "relaxed structure and formation energy", "method": {"name": "r²SCAN+U (U = 1 eV on Np)", "program": "dft", "known_error": "On 18 oxides and halides of Np and Pu in our tests, each left out of the fit of its elements' energies, it missed measured formation enthalpies by 0.04 eV per atom on average, but, partly against estimated enthalpies, it put some halides 0.05 to 0.27 too low."}, "notes": ["A learned potential took the relaxation's first steps, and DFT finished it. No distortion of lower symmetry was looked for, except any that an order of spins or orbitals brings, so the crystal may be unstable against one.", "The values with spin–orbit coupling rest on a further run, with no atom moved and the spins started along c. All the others leave it out.", "The hull is built from a list of measured and predicted phases of these elements, in the same method. Most of those were relaxed by a learned potential and then loosely by DFT, which in a few left the potential's cell as it was.", "The energies of the metals with a U, and of O₂, F₂ and Cl₂, each have a shift that is fitted to measured formation enthalpies.", "A label such as Np1 counts that element's sites, in the structure's order.", "The formation energy is relative to hcp Tl, bcc Ba, Np's fitted energy and O₂'s fitted energy.", "Our list of phases has no other structure of this formula, so none was compared.", "The moments on neptunium are the spins alone, without the orbital moment, which opposes the spin and is usually as large or larger. The real moments on neptunium, and their order, may be quite different, or they may vanish.", "Neptunium has no stable isotope, so this crystal is radioactive.", "The formation energy isn't corrected for spin–orbit coupling.", "In our tests on NpO₂ and PuO₂, the gap in r²SCAN+U was 0.9 to 1.4 eV too narrow (against the measured gaps in McCleskey et al., J. Appl. Phys. 113, 013515, 2013).", "With spin–orbit coupling a gap in r²SCAN+U is usually too narrow, so it needn't be nearer the real one than the gap without.", "r²SCAN+U can choose the wrong magnetic order, or give one to a crystal that really has none.", "With a U, an order of the f orbitals can distort a crystal far more than it really does."], "caution": "Some of these results are doubtful; see the notes after them.", "values": {"formation_energy_eV_per_atom": -2.476, "energy_above_hull_meV_per_atom": 102, "band_gap_eV": 1.27, "gap_is_direct": false, "least_direct_gap_eV": 1.3, "density_g_per_cm3": 7.51, "volume_Å3_per_atom": 17.81, "magnetic_order": "ferromagnetic", "kind_of_order_is_decided_in_this_method": false, "net_moment_μB_per_formula_unit": 1.0, "band_gap_with_spin_orbit_eV": 0.9, "dimensions_of_bonding": 3, "is_polar": false, "nearest_neighbours_Å": {"Np–O": 1.84, "Tl–O": 2.67, "Ba–O": 2.89}, "neighbours": {"Tl": "4 O (1 at 2.67, 2 at 2.76 and 1 at 3.20 Å) [TlO₄, all to one side, with angles of 74, 75 and 131°; 2 more O at 3.37 Å]", "Ba": "12 O at 2.89 to 2.96 Å [distorted BaO₁₂ icosahedron]", "Np1": "6 O (2 at 1.84 and 4 at 2.19 Å, the nearest two 180° apart) [NpO₆ octahedron, uneven bonds, angles 87 to 93°]", "Np2": "6 O (2 at 1.84, 2 at 2.08 and 2 at 2.14 Å, the nearest two 180° apart) [NpO₆ octahedron, uneven bonds, angles 87 to 93°]", "O1 and O4": "1 Np at 1.84 Å, 1 Tl at 2.67 to 2.76 Å and 1 Ba at 2.89 to 2.96 Å", "O2": "2 Np at 2.14 Å (141° apart), 1 Ba at 2.92 Å and 1 Tl at 3.20 Å", "O3": "2 Np at 2.08 and 2.19 Å (142° apart) and 1 Ba at 2.93 Å"}, "shortest_distances_of_other_pairs_Å": {"Ba–Np": 3.67, "Tl–Tl": 3.91}, "lowest_mixture_of_other_formulas": [{"formula": "BaNp2O7", "space_group": "I4_1/amd", "share_of_atoms": 0.556, "formation_energy_eV_per_atom": -3.1, "structure_is_by_analogy": true}, {"formula": "Tl2Np2O7", "space_group": "Imma", "share_of_atoms": 0.306, "formation_energy_eV_per_atom": -2.406, "structure_is_by_analogy": true}, {"formula": "Tl2O3", "space_group": "Ia-3", "share_of_atoms": 0.139, "formation_energy_eV_per_atom": -0.872, "structure_is_from": "the Materials Project"}], "energy_above_that_mixture_meV_per_atom": 102}, "structure": {"cell": {"a": 12.302, "b": 8.078, "c": 7.336, "beta": 118.43}, "sites": [["Tl", "4i", 0.3777, 0, 0.5984], ["Ba", "2a", 0, 0, 0], ["Np", "2c", 0, 0, 0.5], ["Np", "4e", 0.25, 0.25, 0], ["O", "4i", 0.1324, 0, 0.4473], ["O", "4i", 0.2609, 0, 0.1044], ["O", "8j", 0.0831, 0.1864, 0.746], ["O", "8j", 0.1624, 0.2945, 0.1388]], "relaxed_in": "r²SCAN+U (U = 1 eV on Np)", "before_relaxation": {"source": "a calculated one from the Alexandria database", "space_group": "R-3m", "cell": {"a": 8.127, "c": 17.59}, "sites": [["Tl", "6c", 0, 0, 0.3782], ["Ba", "3a", 0, 0, 0], ["Np", "9d", 0.5, 0, 0.5], ["O", "18h", 0.1212, 0.8788, 0.1446], ["O", "18h", 0.1419, 0.8581, 0.7284]]}}, "notes_on_the_results": {"notes": ["The crystal's relaxation began in space group R-3m with 18 atoms in the primitive cell, and didn't keep that symmetry.", "Through its 4 O, Tl shares an edge with 1 Ba, and corners with 2 Ba and 5 Np. Through its 12 O, Ba shares faces with 6 Np, edges with 2 Tl, and corners with 4 Tl. Through its 6 O, Np1 shares faces with 2 Ba, and corners with 2 Tl and 4 Np (Np–O–Np 142°). Through its 6 O, Np2 shares faces with 2 Ba, and corners with 4 Tl and 4 Np (Np–O–Np 141 to 142°).", "The magnetic order is undecided, since the lowest states are too close to rank with confidence. The spins lie 7.3 Å or more apart and hardly couple, so they would be paramagnetic at all but the lowest temperatures.", "Occupations of the f shells' natural orbitals, out of 1 for each spin, with U = 1 eV on Np: Np1, majority 1.00, 0.56, 0.27 × 2, 0.16, 0.14, 0.08 and minority 0.49, 0.22, 0.21, 0.13, 0.12, 0.08, 0.00; Np2, 0.57, 0.34, 0.29, 0.24, 0.22, 0.17, 0.00 in both spins. These 5f orbitals are found without spin–orbit coupling, which would mix them, so the real states are combinations of them.", "The electrons with a U may settle in several states, and this is the lowest that a search found in this cell. The orbitals with a U have less symmetry than the starting structure, and the atoms were free to follow.", "The band gap is indirect, from Γ to the zone-boundary point k = (1, 0, 0). Both edges of the gap belong to the minority spin. The least direct gap within one spin lies at Γ. Here k is in the reciprocal axes of the conventional cell."]}, "run_times": {"relaxation_and_ground_state": ["The learned potential PET-OMat, first guess at the structure, which DFT may not use (18 atoms): 6 s on 4 vCPUs (AMD EPYC).", "r²SCAN+U single point, 14 runs (18 atoms): from 41 s (24 k-points, spin-polarised, light settings) to 80 s (3×3×3 k-mesh, spin-polarised) on 4 vCPUs (Intel Xeon), summing to 14 min.", "r²SCAN+U single point, 8 runs (spin-polarised): from 21 s (18 atoms, 3×3×3 k-mesh) to 73 s (36 atoms, 24 k-points, light settings) on 16 vCPUs (Intel Xeon), summing to 5.7 min.", "r²SCAN+U search for the lowest filling of the orbitals, 3 runs (18 atoms, 2×2×2 k-mesh, spin-polarised, light settings): 26 s to 4.7 min each on 4 vCPUs (Intel Xeon), summing to 9.5 min.", "r²SCAN+U relaxation, 5 runs (spin-polarised): from 72 s (18 atoms, 144 k-points, 2 steps) to 4.0 min (18 atoms, 4×4×4 k-mesh, 11 steps) on 16 vCPUs (Intel Xeon), summing to 12 min.", "r²SCAN+U relaxation, stopped by an error (18 atoms, 60 k-points, spin-polarised, 30 steps): 12 min on 16 vCPUs (Intel Xeon).", "r²SCAN+U single point with band energies, 3 runs (18 atoms, spin-polarised): from 26 s (24 k-points, bands at 14 k-points) to 70 s (144 k-points, bands at 76 k-points) on 16 vCPUs (Intel Xeon), summing to 2.5 min.", "r²SCAN+U+SOC single point with band energies, 2 runs (18 atoms, 24 k-points): 2.8 min (bands at 14 k-points) and 12 min (with a search for the band edges over many further k-points) on 16 vCPUs (Intel Xeon).", "Together these used 14 vCPU-hours."]}}